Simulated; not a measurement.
{"series": "C on Al in AlAs", "what_changes": "the dopant's concentration, and with it the shape of its ordered array", "about": "These values are gathered from the members' own records, and the series may have further members that aren't given here. A pair of members is compared in the methods that have both. The methods disagree on it if two put it in opposite orders, each by more than any stated margin, and it's otherwise too close to tell if one is within that margin. Signs are counted likewise. A percentage is null where the mean size is within the margin. Agreement between methods doesn't show that they're right.", "quantities": [{"quantity": "free electrons for each dopant, with holes negative", "methods_and_checks": ["Plane-wave PAW calculations in VASP 6.6.1 (our patched build) of ordered supercells with the undoped lattice, on r²SCAN's structures (with rVV10 in a layered host), with no spin–orbit coupling. Our own script unfolds their bands onto the host's."], "members": [{"member": "1.56% of the Al sites (3.4×10²⁰ cm⁻³)", "note": "In r²SCAN, TASK and LAK it has a moment. In TASK and LAK other states lie between the host's edges, so the cell's own gap is narrower.", "r²SCAN": 0.0, "TASK": 0.0, "LAK": 0.0}, {"member": "3.12% of the Al sites (6.8×10²⁰ cm⁻³)", "note": "In HSE06, r²SCAN, TASK and LAK it has a moment. In HSE06, TASK and LAK other states lie between the host's edges, so the cell's own gap is narrower.", "HSE06": 0.0, "r²SCAN": 0.0, "TASK": 0.0, "LAK": 0.0}, {"member": "6.25% of the Al sites (1.4×10²¹ cm⁻³)", "note": "In HSE06, r²SCAN, TASK and LAK it has a moment. In HSE06, TASK and LAK other states lie between the host's edges, so the cell's own gap is narrower.", "HSE06": 0.0, "r²SCAN": 0.0, "TASK": 0.0, "LAK": 0.0}], "agreement": {"margin": 0.15, "all methods": {"on_each_member's_sign": {"agree": 0, "disagree": 0, "too_close_to_tell": 3}, "on_each_pair's_order": {"agree": 0, "disagree": 0, "too_close_to_tell": 3}}, "TASK against r²SCAN": {"on_each_member's_sign": {"agree": 0, "disagree": 0, "too_close_to_tell": 3}, "on_each_pair's_order": {"agree": 0, "disagree": 0, "too_close_to_tell": 3}, "mean_difference": 0.0, "mean_absolute_difference_as_percent_of_the_mean_size": null, "mean_absolute_difference_in_changes_between_members_as_percent_of_their_mean_size": null}, "LAK against r²SCAN": {"on_each_member's_sign": {"agree": 0, "disagree": 0, "too_close_to_tell": 3}, "on_each_pair's_order": {"agree": 0, "disagree": 0, "too_close_to_tell": 3}, "mean_difference": 0.0, "mean_absolute_difference_as_percent_of_the_mean_size": null, "mean_absolute_difference_in_changes_between_members_as_percent_of_their_mean_size": null}, "HSE06 against r²SCAN": {"on_each_member's_sign": {"agree": 0, "disagree": 0, "too_close_to_tell": 2}, "on_each_pair's_order": {"agree": 0, "disagree": 0, "too_close_to_tell": 1}, "mean_difference": 0.0, "mean_absolute_difference_as_percent_of_the_mean_size": null, "mean_absolute_difference_in_changes_between_members_as_percent_of_their_mean_size": null}}}, {"quantity": "the gap between the cell's own filled and empty bands, at the undoped lattice, in eV", "methods_and_checks": ["Plane-wave PAW calculations in VASP 6.6.1 (our patched build) of ordered supercells with the undoped lattice, on r²SCAN's structures (with rVV10 in a layered host), with no spin–orbit coupling. Our own script unfolds their bands onto the host's. It's over the k-points that were run, and counts the dopant's own bands. It's negative where they overlap, and isn't given where the carriers are clearly free or a band is partly filled."], "members": [{"member": "1.56% of the Al sites (3.4×10²⁰ cm⁻³)", "note": "In r²SCAN, TASK and LAK it has a moment. In TASK and LAK other states lie between the host's edges, so the cell's own gap is narrower.", "TASK": 0.021, "LAK": 0.023}, {"member": "3.12% of the Al sites (6.8×10²⁰ cm⁻³)", "note": "In HSE06, r²SCAN, TASK and LAK it has a moment. In HSE06, TASK and LAK other states lie between the host's edges, so the cell's own gap is narrower.", "HSE06": 0.041, "TASK": -0.026, "LAK": -0.04}, {"member": "6.25% of the Al sites (1.4×10²¹ cm⁻³)", "note": "In HSE06, r²SCAN, TASK and LAK it has a moment. In HSE06, TASK and LAK other states lie between the host's edges, so the cell's own gap is narrower.", "HSE06": -0.001, "TASK": -0.003, "LAK": -0.007}], "agreement": {"margin": 0.01, "all methods": {"on_each_member's_sign": {"agree": 1, "disagree": 1, "too_close_to_tell": 1}, "on_each_pair's_order": {"agree": 2, "disagree": 1}}, "LAK against TASK": {"on_each_member's_sign": {"agree": 2, "disagree": 0, "too_close_to_tell": 1}, "on_each_pair's_order": {"agree": 3, "disagree": 0}, "mean_difference": -0.00533, "mean_absolute_difference_as_percent_of_the_mean_size": 40.0, "mean_absolute_difference_in_changes_between_members_as_percent_of_their_mean_size": 34.0}, "HSE06 against TASK": {"on_each_member's_sign": {"agree": 0, "disagree": 1, "too_close_to_tell": 1}, "on_each_pair's_order": {"agree": 0, "disagree": 1}, "mean_difference": 0.0345, "mean_absolute_difference_as_percent_of_the_mean_size": 237.9, "mean_absolute_difference_in_changes_between_members_as_percent_of_their_mean_size": 282.6}}}, {"quantity": "the change in the gap between the host's band edges, at the undoped lattice, in eV", "methods_and_checks": ["Plane-wave PAW calculations in VASP 6.6.1 (our patched build) of ordered supercells with the undoped lattice, on r²SCAN's structures (with rVV10 in a layered host), with no spin–orbit coupling. Our own script unfolds their bands onto the host's. None of these functionals has the carriers' dynamical screening, which narrows a real doped crystal's gap, and only the hybrid has part of their exchange. The gap's narrowing by carriers missed our check: for Si in β-Ga₂O₃ and Zn in GaAs, HSE06 gave only about 12% of that inferred from measurements, and the meta-GGAs about 5%. For 11 isovalent dopants in tetrahedral hosts and In₂O₃, HSE06's change of gap, with the lattice free, always had the measured sign, and a median error of 0.02 eV, or 18% (15 to 34% in the meta-GGAs). It missed our check on the differences between one host's dopants. The array's shape matters. For 147 dopants in two shapes of cell, scaled to one concentration, r²SCAN's change of gap differed by a median of 0.012 eV (28% of it), and for one in ten by over 0.04 eV, or more than its own size. The edges are the host's own, at Γ and at X, and each is the mean of any states that the dopant splits, at one k-point of the cell. Its own states, a split-off one or another valley may lie further into the gap."], "members": [{"member": "1.56% of the Al sites (3.4×10²⁰ cm⁻³)", "note": "In r²SCAN, TASK and LAK it has a moment. In TASK and LAK other states lie between the host's edges, so the cell's own gap is narrower.", "r²SCAN": -0.021, "TASK": -0.034, "LAK": -0.027}, {"member": "3.12% of the Al sites (6.8×10²⁰ cm⁻³)", "note": "In HSE06, r²SCAN, TASK and LAK it has a moment. In HSE06, TASK and LAK other states lie between the host's edges, so the cell's own gap is narrower.", "HSE06": -0.03, "r²SCAN": -0.037, "TASK": -0.061, "LAK": -0.046}, {"member": "6.25% of the Al sites (1.4×10²¹ cm⁻³)", "note": "In HSE06, r²SCAN, TASK and LAK it has a moment. In HSE06, TASK and LAK other states lie between the host's edges, so the cell's own gap is narrower.", "HSE06": -0.06, "r²SCAN": -0.073, "TASK": -0.115, "LAK": -0.085}], "agreement": {"margin": 0.01, "all methods": {"on_each_member's_sign": {"agree": 3, "disagree": 0}, "on_each_pair's_order": {"agree": 3, "disagree": 0}}, "TASK against r²SCAN": {"on_each_member's_sign": {"agree": 3, "disagree": 0}, "on_each_pair's_order": {"agree": 3, "disagree": 0}, "mean_difference": -0.0263, "mean_absolute_difference_as_percent_of_the_mean_size": 60.3, "mean_absolute_difference_in_changes_between_members_as_percent_of_their_mean_size": 55.8}, "LAK against r²SCAN": {"on_each_member's_sign": {"agree": 3, "disagree": 0}, "on_each_pair's_order": {"agree": 3, "disagree": 0}, "mean_difference": -0.009, "mean_absolute_difference_as_percent_of_the_mean_size": 20.6, "mean_absolute_difference_in_changes_between_members_as_percent_of_their_mean_size": 11.5}, "HSE06 against r²SCAN": {"on_each_member's_sign": {"agree": 2, "disagree": 0}, "on_each_pair's_order": {"agree": 1, "disagree": 0}, "mean_difference": 0.01, "mean_absolute_difference_as_percent_of_the_mean_size": 18.2, "mean_absolute_difference_in_changes_between_members_as_percent_of_their_mean_size": 16.7}}}, {"quantity": "the change in the gap once the lattice is free, in eV", "methods_and_checks": ["Plane-wave PAW calculations in VASP 6.6.1 (our patched build) of ordered supercells with the undoped lattice, on r²SCAN's structures (with rVV10 in a layered host), with no spin–orbit coupling. Our own script unfolds their bands onto the host's. None of these functionals has the carriers' dynamical screening, which narrows a real doped crystal's gap, and only the hybrid has part of their exchange. The gap's narrowing by carriers missed our check: for Si in β-Ga₂O₃ and Zn in GaAs, HSE06 gave only about 12% of that inferred from measurements, and the meta-GGAs about 5%. For 11 isovalent dopants in tetrahedral hosts and In₂O₃, HSE06's change of gap, with the lattice free, always had the measured sign, and a median error of 0.02 eV, or 18% (15 to 34% in the meta-GGAs). It missed our check on the differences between one host's dopants. The array's shape matters. For 147 dopants in two shapes of cell, scaled to one concentration, r²SCAN's change of gap differed by a median of 0.012 eV (28% of it), and for one in ten by over 0.04 eV, or more than its own size. The edges are the host's own, at Γ and at X, and each is the mean of any states that the dopant splits, at one k-point of the cell. Its own states, a split-off one or another valley may lie further into the gap. To that is added the undoped host's change of gap, in r²SCAN, under the strain that would free the doped cell."], "members": [{"member": "1.56% of the Al sites (3.4×10²⁰ cm⁻³)", "note": "In r²SCAN, TASK and LAK it has a moment. In TASK and LAK other states lie between the host's edges, so the cell's own gap is narrower.", "r²SCAN": -0.031, "TASK": -0.045, "LAK": -0.037}, {"member": "3.12% of the Al sites (6.8×10²⁰ cm⁻³)", "note": "In HSE06, r²SCAN, TASK and LAK it has a moment. In HSE06, TASK and LAK other states lie between the host's edges, so the cell's own gap is narrower.", "HSE06": -0.05, "r²SCAN": -0.057, "TASK": -0.082, "LAK": -0.067}, {"member": "6.25% of the Al sites (1.4×10²¹ cm⁻³)", "note": "In HSE06, r²SCAN, TASK and LAK it has a moment. In HSE06, TASK and LAK other states lie between the host's edges, so the cell's own gap is narrower.", "HSE06": -0.101, "r²SCAN": -0.114, "TASK": -0.156, "LAK": -0.126}], "agreement": {"margin": 0.01, "all methods": {"on_each_member's_sign": {"agree": 3, "disagree": 0}, "on_each_pair's_order": {"agree": 3, "disagree": 0}}, "TASK against r²SCAN": {"on_each_member's_sign": {"agree": 3, "disagree": 0}, "on_each_pair's_order": {"agree": 3, "disagree": 0}, "mean_difference": -0.027, "mean_absolute_difference_as_percent_of_the_mean_size": 40.1, "mean_absolute_difference_in_changes_between_members_as_percent_of_their_mean_size": 33.7}, "LAK against r²SCAN": {"on_each_member's_sign": {"agree": 3, "disagree": 0}, "on_each_pair's_order": {"agree": 3, "disagree": 0}, "mean_difference": -0.00933, "mean_absolute_difference_as_percent_of_the_mean_size": 13.9, "mean_absolute_difference_in_changes_between_members_as_percent_of_their_mean_size": 7.2}, "HSE06 against r²SCAN": {"on_each_member's_sign": {"agree": 2, "disagree": 0}, "on_each_pair's_order": {"agree": 1, "disagree": 0}, "mean_difference": 0.01, "mean_absolute_difference_as_percent_of_the_mean_size": 11.7, "mean_absolute_difference_in_changes_between_members_as_percent_of_their_mean_size": 10.5}}}, {"quantity": "the lattice's mean linear strain over the dopants' density, in Å³", "methods_and_checks": ["r²SCAN in VASP 6.6.1 (our patched build): the stress of an ordered supercell, relaxed at the undoped lattice, over the host's stiffness. Against measured lattices, for 17 dopants in Si, Ge, diamond, GaAs, GaSb and two oxides, the median error in the strain over the dopants' density was 0.25 Å³, or 9%, with every sign right, which passed our check. In those oxides, Nb's in SrTiO₃ was 1% too large, and Sn's in In₂O₃ 37% too small. It has no layered host."], "members": [{"member": "1.56% of the Al sites (3.4×10²⁰ cm⁻³)", "note": "In r²SCAN, TASK and LAK it has a moment. In TASK and LAK other states lie between the host's edges, so the cell's own gap is narrower.", "r²SCAN": -6.66}, {"member": "3.12% of the Al sites (6.8×10²⁰ cm⁻³)", "note": "In HSE06, r²SCAN, TASK and LAK it has a moment. In HSE06, TASK and LAK other states lie between the host's edges, so the cell's own gap is narrower.", "r²SCAN": -6.62}, {"member": "6.25% of the Al sites (1.4×10²¹ cm⁻³)", "note": "In HSE06, r²SCAN, TASK and LAK it has a moment. In HSE06, TASK and LAK other states lie between the host's edges, so the cell's own gap is narrower.", "r²SCAN": -6.64}]}]}